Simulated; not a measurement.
{"material": "amorphous Y₈₇Ta₁₃ oxide", "family": "amorphous high-κ oxides", "design": {"base": "Y", "second": "Ta", "second_percent": 13, "third": null, "third_percent": 0, "fourth": null, "fourth_percent": 0, "nitrogen": 0}, "nominal_atomic_percent": {"O": 61.98, "Ta": 4.94, "Y": 33.08}, "method": "One cell of this glass, which learned potentials quenched from the melt and DFT then relaxed. One cell's values scatter about the glass's. Springs kept the hot anions from pairing. So fast a quench leaves more disorder than a real glass has, and the composition may really crystallise or unmix. VASP then calculated the cells in r²SCAN+rVV10 at one k-point, without spin. A cell counts as relaxed if no force is over 0.15 eV/Å. A learned potential proposes how the ions follow a strain or a field, and directions in which it slides are pinned. That can leave one cell's modulus a fifth too high. The moduli are Voigt's averages, an upper bound. Neighbours are counted within 1.32 times the cation's usual distance to its three nearest anions, and their means are over the cations. The mean bond length averages each kind of bond's median. The formation energy is from the elements' crystals and molecules, whose runs had their own cutoff and k-meshes, with no correction. The electrons' responses are plain r²SCAN's. The spectrum is of independent electrons on a finer mesh, with the empty bands raised by HSE06's shift. Tauc's line is fitted where α is 30,000 to 200,000 per cm, and no gap is given where it ends well below the cells' lowest transitions. The index is at 633 nm, from ε∞ in a finite field, with that spectrum's dispersion.", "check_against_measurements": {"summary": "Against measurements on dense films and bulk glasses of oxides and oxynitrides, this method's mean error, and its root-mean-square error in a change, were: density 1% low and 5% (45 cases); Young's modulus 18% low and 21% (29 cases); index 1% high and 3% (34 cases); dielectric constant κ 3% low and 37% (76 cases); Tauc gap 13% low and 23% (31 cases, and 1 with no value). Over amorphous materials of all sorts, they were 1% high and 2% for 50 bond lengths, and 1% high and 13% for 53 coordination numbers. No formation energy or thermal conductivity was compared.", "properties": {"density": {"bar": "met", "least_change_taken_as_resolved": "12%"}, "Young's modulus": {"bar": "missed, with an error in a change of 21% (23% among films), against a bar of 11% and 64% for predicting no change", "least_change_taken_as_resolved": "26%"}, "refractive index": {"bar": "missed, with an error in a change of 4.1% among films, against a bar of 3.5% and 19% for predicting no change", "least_change_taken_as_resolved": "7%"}, "dielectric constant κ": {"bar": "missed, with an error in a change of 37% (45% among films), against a bar of 15% and 90% for predicting no change", "least_change_taken_as_resolved": "57%"}, "Tauc gap": {"bar": "missed, with an error in a change of 23%, against a bar of 9% and 39% for predicting no change", "least_change_taken_as_resolved": "26%"}, "mean bond length": {"bar": "missed, with an error in a change of 2.7% among films, against a bar of 2% and 22% for predicting no change", "least_change_taken_as_resolved": "4%"}, "mean coordination number": {"bar": "missed, with an error in a change of 13% (15% among films), against a bar of 10% and 69% for predicting no change", "least_change_taken_as_resolved": "17%"}}}, "atoms_in_the_cell": {"O": 62, "Ta": 5, "Y": 33}, "density_g_per_cm3": 5.403, "youngs_modulus_gpa": 117.838, "mean_coordination": 5.974, "mean_bond_length_angstrom": 2.244, "formation_energy_ev_per_atom": -3.719, "static_dielectric_constant": 16.379, "refractive_index": 1.964, "tauc_gap_ev": 5.209, "bulk_modulus_gpa": 104.625, "shear_modulus_gpa": 44.898, "electronic_dielectric_constant": 3.743, "hse06_gap_between_levels_at_gamma_ev": 5.084, "failures": [], "structure_from_the_learned_potential": {"cubic_cell_side_angstrom": 11.426, "positions_angstrom": {"O": [[9.824, 8.237, 10.239], [3.467, 0.418, 0.468], [9.754, 6.733, 4.939], [11.425, 5.307, 9.755], [8.633, 4.475, 2.942], [4.568, 10.838, 9.583], [5.2, 2.156, 10.253], [1.679, 3.601, 7.886], [8.63, 0.969, 4.648], [5.6, 2.927, 7.202], [5.623, 4.787, 9.494], [3.668, 0.952, 3.477], [7.918, 2.48, 10.629], [1.01, 11.387, 2.619], [5.461, 0.228, 6.25], [1.191, 8.508, 8.05], [7.256, 8.711, 6.43], [6.644, 9.817, 3.89], [10.878, 1.854, 8.047], [10.705, 2.456, 11.297], [9.255, 7.387, 7.457], [5.969, 0.674, 1.641], [10.457, 8.201, 2.012], [10.018, 10.515, 8.255], [1.291, 8.602, 4.894], [7.012, 6.884, 4.051], [9.634, 10.76, 2.352], [1.302, 4.177, 4.212], [7.111, 7.523, 9.3], [0.523, 0.827, 5.57], [10.782, 2.624, 3.206], [7.043, 5.787, 6.587], [4.003, 9.031, 3.851], [0.634, 5.928, 6.889], [3.515, 5.546, 7.785], [7.414, 10.951, 9.667], [8.891, 4.42, 8.4], [3.85, 7.508, 9.646], [8.11, 1.447, 7.645], [10.953, 5.018, 1.333], [3.638, 1.352, 8.201], [4.638, 6.483, 2.097], [2.204, 2.983, 1.751], [10.212, 9.743, 5.427], [4.582, 9.302, 1.003], [9.663, 3.591, 5.528], [1.19, 6.486, 3.026], [5.884, 3.792, 1.117], [7.266, 9.538, 1.213], [4.524, 3.668, 3.455], [1.8, 11.211, 9.35], [8.615, 1.921, 2.098], [10.4, 11.039, 11.097], [2.553, 2.605, 10.293], [1.45, 8.155, 10.717], [7.011, 3.167, 4.578], [3.31, 6.26, 4.628], [4.475, 8.529, 7.175], [2.855, 2.555, 5.745], [2.102, 8.562, 2.047], [2.267, 5.64, 0.453], [7.846, 5.083, 11.184]], "Ta": [[3.218, 0.846, 10.047], [8.92, 2.706, 3.928], [2.514, 7.757, 3.826], [8.027, 7.109, 5.717], [6.496, 3.696, 10.77]], "Y": [[9.378, 1.098, 9.561], [6.039, 0.885, 8.242], [5.397, 6.737, 8.188], [10.773, 0.947, 1.491], [1.025, 3.816, 11.373], [5.952, 8.327, 2.551], [0.43, 7.015, 0.926], [0.07, 9.664, 9.679], [11.153, 9.696, 3.51], [3.511, 7.513, 0.353], [9.203, 3.744, 0.873], [2.342, 4.785, 6.029], [1.552, 1.506, 7.34], [4.378, 2.157, 1.682], [8.198, 9.206, 8.47], [8.888, 6.261, 9.536], [7.68, 3.546, 6.837], [10.844, 5.148, 3.642], [6.334, 4.871, 3.145], [9.278, 9.35, 0.652], [1.534, 1.949, 3.921], [3.955, 3.545, 8.603], [4.868, 2.087, 5.155], [9.947, 0.333, 6.356], [2.842, 4.914, 2.618], [1.698, 6.475, 8.927], [3.232, 9.305, 8.648], [5.388, 9.672, 5.579], [10.927, 4.113, 7.795], [5.906, 10.761, 11.393], [7.616, 11.375, 2.866], [11.132, 7.968, 6.445], [3.127, 10.585, 2.276]]}}, "structure_relaxed_by_dft": {"cubic_cell_side_angstrom": 11.408, "positions_angstrom": {"O": [[9.806, 8.235, 10.21], [3.466, 0.412, 0.475], [9.746, 6.734, 4.918], [11.399, 5.321, 9.739], [8.609, 4.474, 2.94], [4.565, 10.823, 9.567], [5.191, 2.147, 10.25], [1.676, 3.603, 7.878], [8.617, 0.965, 4.644], [5.59, 2.912, 7.193], [5.62, 4.783, 9.468], [3.655, 0.951, 3.48], [7.906, 2.477, 10.602], [1.013, 11.352, 2.624], [5.447, 0.221, 6.246], [1.193, 8.496, 8.032], [7.226, 8.688, 6.442], [6.643, 9.792, 3.897], [10.865, 1.853, 8.028], [10.684, 2.449, 11.268], [9.237, 7.364, 7.442], [5.949, 0.676, 1.665], [10.447, 8.202, 1.993], [10.009, 10.503, 8.248], [1.281, 8.609, 4.887], [6.985, 6.882, 4.058], [9.62, 10.748, 2.346], [1.306, 4.168, 4.197], [7.098, 7.514, 9.301], [0.526, 0.806, 5.563], [10.765, 2.619, 3.202], [7.037, 5.767, 6.578], [3.993, 9.021, 3.839], [0.633, 5.92, 6.866], [3.516, 5.543, 7.76], [7.419, 10.937, 9.669], [8.878, 4.395, 8.396], [3.843, 7.494, 9.613], [8.102, 1.435, 7.622], [10.94, 5.0, 1.33], [3.638, 1.346, 8.186], [4.636, 6.462, 2.094], [2.187, 2.969, 1.737], [10.156, 9.715, 5.428], [4.58, 9.285, 0.999], [9.657, 3.586, 5.525], [1.172, 6.477, 3.023], [5.885, 3.787, 1.128], [7.252, 9.549, 1.225], [4.5, 3.663, 3.456], [1.79, 11.199, 9.341], [8.601, 1.916, 2.093], [10.397, 11.025, 11.086], [2.552, 2.612, 10.272], [1.463, 8.146, 10.69], [6.992, 3.148, 4.571], [3.303, 6.251, 4.61], [4.453, 8.508, 7.149], [2.848, 2.549, 5.745], [2.116, 8.524, 2.02], [2.265, 5.633, 0.449], [7.844, 5.079, 11.158]], "Ta": [[3.217, 0.85, 10.037], [8.902, 2.706, 3.921], [2.496, 7.745, 3.811], [8.024, 7.101, 5.717], [6.484, 3.691, 10.753]], "Y": [[9.374, 1.098, 9.55], [6.029, 0.878, 8.229], [5.395, 6.731, 8.161], [10.771, 0.952, 1.496], [1.016, 3.812, 11.344], [5.94, 8.319, 2.548], [0.425, 7.007, 0.905], [0.081, 9.652, 9.671], [11.114, 9.684, 3.514], [3.519, 7.496, 0.34], [9.18, 3.735, 0.87], [2.345, 4.774, 6.011], [1.55, 1.494, 7.336], [4.368, 2.161, 1.682], [8.199, 9.187, 8.47], [8.884, 6.246, 9.521], [7.667, 3.529, 6.829], [10.826, 5.135, 3.638], [6.311, 4.872, 3.149], [9.256, 9.349, 0.643], [1.537, 1.94, 3.922], [3.949, 3.541, 8.584], [4.862, 2.075, 5.144], [9.923, 0.343, 6.357], [2.828, 4.905, 2.606], [1.703, 6.465, 8.903], [3.229, 9.296, 8.629], [5.375, 9.652, 5.57], [10.91, 4.11, 7.769], [5.896, 10.758, 11.383], [7.603, 11.356, 2.873], [11.121, 7.962, 6.436], [3.125, 10.565, 2.273]]}}, "run_times": ["melt and quench on the learned potential PET-MAD-S 1.6 (with VASP's single points, to correct its pressure), 6 runs (100 atoms): 6,618 to 16,768 s each on 4 vCPUs (AMD EPYC).", "r²SCAN+rVV10 relaxation in VASP, 6 runs (100 atoms): 315 to 914 s each on 16 vCPUs (AMD EPYC, Intel Xeon).", "r²SCAN response to a field in VASP, 4 runs (100 atoms): 2,042 to 2,725 s each on 16 vCPUs (AMD EPYC, Intel Xeon).", "r²SCAN+rVV10 force constants in VASP, 4 runs (100 atoms): 308 to 1,225 s each on 16 vCPUs (AMD EPYC, Intel Xeon).", "r²SCAN+rVV10 elastic constants in VASP, 6 runs (100 atoms): 668 to 1,486 s each on 16 vCPUs (AMD EPYC, Intel Xeon).", "HSE06 levels in VASP, 4 runs (100 atoms): 251 to 461 s each on 16 vCPUs (AMD EPYC).", "r²SCAN optical spectrum in VASP, 4 runs (100 atoms): 594 to 2,013 s each on 16 vCPUs (AMD EPYC, Intel Xeon)."]}